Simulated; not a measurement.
{"formula": "MnNiSb", "space_group": "F-43m", "property": "surface energy and work function", "of": {"face": "(1 0 0)", "terminations": ["Ni, with MnSb at 1.47 Å beneath it as cut", "MnSb, with Ni at 1.47 Å beneath it as cut"]}, "method": {"name": "r²SCAN on a slab", "program": "dft", "known_error": "In our r²SCAN tests on four faces of Fe and Ni, work functions were 0.25 to 1.0 eV too low, and Fe's mean surface energy matched measurement; other magnets' are untested."}, "notes": ["The slab was started in the crystal's magnetic order, and no other was tried at the face.", "The surface stress is rough: in our test on one face of a metal, it went from 0.8 to 1.9 N/m with the mesh and the thickness.", "The moments are sizes, for each element's outermost atoms, however deep those lie. Each is within a sphere whose radius is about 0.4 of its atom's shortest bond, so a change in that bond at the face changes the value by that alone.", "The cut breaks 11.5 Mn–Ni (2.55 Å), 11.5 Mn–Sb (2.94 Å) and 11.5 Ni–Sb (2.55 Å) bonds per nm², for the two new faces together.", "The slab's two sides differ, so its energy and stress are their means, and any pair of numbers is in the order of the terminations.", "The slab is bare and stoichiometric. A learned potential (PET-OMat) chose its cut and starting positions, from which r²SCAN relaxed it, with its middle held. A reconstruction may have been missed, and no other thickness was tried.", "The values leave out spin–orbit coupling.", "The remaining notes are on the crystal's structure and ground state.", "r²SCAN can give a metal moments that are too large, or that the real one lacks, and can choose the wrong order.", "r²SCAN's large moments on Mn made several metals' volumes over 5% too large in our tests."], "caution": "The crystal's structure or ground state is in some doubt; see the notes after the results.", "structure": {"cell": {"a": 5.89}, "sites": [["Mn", "4a", 0, 0, 0], ["Ni", "4c", 0.25, 0.25, 0.25], ["Sb", "4b", 0.5, 0.5, 0.5]], "relaxed_in": "r²SCAN", "starting_structure": "a measured one from the Crystallography Open Database", "slab": {"atoms": 12, "thickness_A": 11.8, "surface_cell": {"a": 4.16, "b": 4.16, "gamma": 90.0}}}, "values": {"mean_surface_energy_J_per_m2": 1.47, "work_function_eV": [3.86, 4.26], "mean_tensile_surface_stress_averaged_over_directions_N_per_m": 0.7, "outer_atoms_move_out_from_slab_middle_A": [{"Ni": -0.17}, {"Mn": -0.04, "Sb": 0.04}], "moment_within_spheres_of_topmost_atoms_μB": [{"Mn": 3.9}, {"Mn": 4.09}], "their_moment_within_spheres_in_the_crystal_μB": [{"Mn": 3.88}, {"Mn": 3.88}]}, "ground_state": {"method": "r²SCAN", "program": "dft", "energy_above_hull_meV_per_atom": 0, "magnetic_order": "ferromagnetic"}, "notes_on_the_results": {"notes": ["Another cut of this face gives 1.45 J/m², as the mean of its two sides.", "Another cut of this face gives 1.44 J/m².", "The remaining notes are on the crystal's structure and ground state.", "Learned potentials relaxed some other structures of this formula and put them higher, and DFT didn't calculate them, so one may still be lower."]}, "run_times": {"this_property": ["The learned potential PET-OMat, first guess at the structure, which DFT may not use (3 atoms): 9 s on 4 vCPUs (AMD EPYC).", "The learned potential PET-OMat, screening and relaxations of candidate slabs, 3 runs (at most 96 atoms): from 16 s (1 face) to 69 s (7 faces) on 16 vCPUs (AMD EPYC), summing to 1.8 min.", "r²SCAN relaxation in a fixed cell, 2 runs (spin-polarised, cell with vacuum): 21 s (12 atoms, 81 k-points, 4 steps) and 97 s (15 atoms, 63 k-points, 5 steps) on 16 vCPUs.", "r²SCAN relaxation in a fixed cell (12 atoms, 81 k-points, spin-polarised, cell with vacuum, 4 steps): 90 s on 4 vCPUs (Intel Xeon Platinum 8488C).", "r²SCAN single point, 2 runs (spin-polarised, cell with vacuum): 41 s (12 atoms, 169 k-points) and 89 s (15 atoms, 130 k-points) on 16 vCPUs (Intel Xeon).", "r²SCAN single point, 4 runs (spin-polarised): from 52 s (3 atoms, 3,887 k-points) to 2.7 min (3 atoms, 4,160 k-points) on 4 vCPUs, summing to 6.2 min.", "r²SCAN relaxation in a fixed cell, 2 runs (24 atoms, spin-polarised, cell with vacuum, 5 steps): 66 s (49 k-points) and 1.8 min (45 k-points) on 16 vCPUs (Intel Xeon).", "r²SCAN single point, 4 runs (spin-polarised): from 75 s (24 atoms, 100 k-points, cell with vacuum) to 2.1 min (24 atoms, 91 k-points, cell with vacuum) on 16 vCPUs (Intel Xeon), summing to 6.7 min.", "Together these used 4.6 vCPU-hours.", "These runs were for 5 cuts of its faces together."]}}